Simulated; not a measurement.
{"formula": "ErSb", "space_group": "Pm-3m", "property": "orbital make-up of the electronic states", "method": {"name": "r²SCAN+rVV10, with Löwdin's projections of the states", "program": "our DFT code", "known_error": "In our tests on 61 crystals, our DFT code and VASP agreed within 0.05 eV on a centre and 1 point on a share nine times in ten, but another choice of orbitals often changes a share by 10 to 60% of itself, and typically moves a centre by 0.1 eV, or by 0.3 for an early metal's d and 0.7 for a metal's p."}, "notes": ["Our DFT code projects the states on free atoms' orbitals, made orthogonal by Löwdin's method, and our own script averages over energy, so counts and shares are approximate.", "A shell's centre is the mean energy of the middle 80% of its filled states, over all its element's atoms, and its marks are the means around their 10% and 90% points. Its count includes its share of the bonds, so a formally empty shell has one too.", "Energies are from the Fermi level, and states are counted down to −17 eV. A shell may have gaps between its marks, so its centre is a mean and needn't be a level. Weight in a distant band can pull a mark far out, and the centre too.", "Densities of states are of both spins, and are converged to about 5%, except beside narrow peaks and in dips. Those at the Fermi level are averaged over about 0.1 eV, so beside a steep edge they take in its tail.", "The rest of the states lies in shells that aren't named, such as most elements' outer s, or in no orbital, as between the atoms. Most metals' empty p shells aren't projected on, so their neighbours' counts and shares take in part of that weight.", "The d shell of Er is wide enough to take in part of the neighbours' states, so its weight in the filled states and at the Fermi level can be too high.", "These states are calculated without spin–orbit coupling, which would split Sb 5p.", "The remaining notes are on the crystal's structure and ground state.", "Er is calculated as trivalent, with its 4f electrons held in the core, so their moment and levels are left out. Its PAW file is pslibrary's, regenerated with an added f projector that was set by agreement with VASP.", "The ground state's values with spin–orbit coupling are our DFT code's without it, plus the changes that VASP finds in r²SCAN, since our DFT code can't add it with our PAW files that hold 4f electrons in the core."], "structure": {"cell": {"a": 3.739}, "sites": [["Er", "1a", 0, 0, 0], ["Sb", "1b", 0.5, 0.5, 0.5]], "relaxed_in": "r²SCAN+rVV10", "starting_structure": "a calculated one from the Open Quantum Materials Database"}, "values": {"filled_shells": {"Er 5d": {"electrons_per_atom": 2.0, "centre_eV": null, "lower_mark_eV": null, "upper_mark_eV": -0.4}, "Sb 5s": {"electrons_per_atom": 1.6, "centre_eV": -9.47, "lower_mark_eV": -10.5, "upper_mark_eV": -5.5}, "Sb 5p": {"electrons_per_atom": 3.7, "centre_eV": -2.74, "lower_mark_eV": -4.7, "upper_mark_eV": -0.6}}, "states_at_the_fermi_level_per_eV_per_atom": 0.46, "mean_states_per_eV_per_atom_in_ranges_from_the_fermi_level": {"−1.5 to 0 eV": 0.64, "−0.3 to 0 eV": 0.52, "0 to 0.3 eV": null, "0 to 1.5 eV": 0.68}, "shares_at_the_fermi_level_percent": {"Er 5d": 54, "Sb 5p": 35, "Sb 5s": 1, "the rest": 10}, "states_at_the_fermi_level_per_eV_per_atom_of_its_element": {"Er 5d": 0.49, "Sb 5s": 0.011, "Sb 5p": 0.32}}, "ground_state": {"method": "r²SCAN+rVV10", "program": "our DFT code", "energy_above_hull_meV_per_atom": 439, "magnetic_order_without_4f_moments": "none"}, "notes_on_the_results": {"notes": ["Part of Er 5d lies far down, among the s bands, which pull its lower mark down to −8.5 eV, and can pull its centre too, which comes out at −2.81 eV, so neither is given as a value.", "No value is given for the mean density of states from 0 to 0.3 eV, since the k-mesh may be too coarse for it.", "Within 1.5 eV of the Fermi level the density of states, per eV and atom and averaged over about 0.1 eV, is highest (1.37) at +0.40 eV. It stays above half of that from +0.23 to +0.83 eV. Within 1.5 eV of the Fermi level it is lowest (0.24) at +1.40 eV.", "The remaining notes are on the crystal's structure and ground state.", "The crystal lies 439 meV per atom above another structure of this formula, a measured one (COD 9008629) in space group Fm-3m.", "In r²SCAN+rVV10 the crystal came out without moments, but a metal with much Er can have a lower state with weak 5d moments, as the element has. Its formation energy, and any height above the hull, would then be slightly too high."]}, "run_times": {"this_property": ["Our DFT code, r²SCAN+rVV10 single point with density of states (2 atoms, 10×10×10 k-mesh, 18×18×18 k-mesh for the density of states): 13 s on 4 vCPUs (Intel Xeon)."]}}